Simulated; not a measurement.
{"formula": "RbBaCrF6", "space_group": "Imma", "property": "refractive index and optical absorption", "method": {"name": "r²SCAN+U by independent particles, moved to HSE06's gap, without excitons, local fields, phonons or spin–orbit coupling", "program": "dft", "known_error": "We have no test on magnets, and in our tests on 54 other crystals with direct gaps over 1.2 eV, it missed the refractive index measured below the gap by 3% on average."}, "notes": ["In a magnet one shift for all transitions is crude, and those within an ion's own shell, which colour many such crystals, are missing.", "The onsets share the error of HSE06's gap. In our tests on 44 magnetic insulators of 3d metals, HSE06 missed the measured gap, mostly an edge of absorption, by 0.7 eV on average, and was usually too wide.", "The remaining notes are on the crystal's structure and ground state.", "In our tests on five chlorides and bromides, the gap in r²SCAN with a U was up to 1.5 eV too narrow. We have tested no fluoride, whose gap may be several eV too narrow.", "r²SCAN+U can choose the wrong magnetic order, or give one to a crystal that really has none."], "caution": "Some of these results are doubtful; see the notes after them.", "values": {"refractive_index_at_long_wavelengths": 1.47, "electronic_permittivity": 2.15, "refractive_index_at_589_nm": 1.48, "refractive_index_at_589_nm_by_polarisation": {"along a": 1.46, "along b": 1.49, "along c": 1.48}, "birefringence_at_long_wavelengths": 0.026, "birefringence_at_589_nm": 0.027, "abbe_number": 77, "onset_of_direct_absorption_at_1_per_μm_eV": 5.17, "onset_above_band_gap_eV": 0.49, "onset_of_direct_absorption_at_10_per_μm_eV": 8.56, "direct_absorption_at_589_nm_per_μm": 0, "efficiency_of_an_ideal_solar_cell_0.5_μm_thick_by_direct_absorption_percent": 0.0}, "structure": {"cell": {"a": 7.508, "b": 8.505, "c": 10.164}, "sites": [["Rb", "4e", 0, 0.25, 0.5878], ["Ba", "4a", 0, 0, 0], ["Cr", "4c", 0.25, 0.25, 0.25], ["F", "4e", 0, 0.25, 0.1895], ["F", "4e", 0, 0.25, 0.8643], ["F", "16j", 0.2056, 0.0932, 0.378]], "relaxed_in": "r²SCAN+U (U = 1 eV on Cr)", "starting_structure": "a calculated one from the Alexandria database"}, "ground_state": {"method": "r²SCAN+U", "program": "dft", "energy_above_hull_meV_per_atom": 54, "magnetic_order": "ferromagnetic", "kind_of_order_is_decided_in_this_method": false}, "notes_on_the_results": {"notes": ["Every transition is moved up by 1.76 eV, which makes the least direct gap 4.68 eV, as in HSE06. That is also its band gap, to within 0.02 eV.", "The transition across r²SCAN+U's least direct gap, at Γ, is forbidden or nearly so: its Kane energy 2|p|²/m is under 0.01 eV. No transition at that point up to 3.0 eV higher has a mean Kane energy of 1 eV.", "Direct absorption that is under 1 per μm, but can still matter in a thick piece, begins at the least direct gap of 4.68 eV.", "Some polarisation reaches 1 per μm at 5.10 eV, but from 6.18 to 7.12 eV none does, and only at 7.28 eV do they all. By axis, it is first reached at 5.10 eV along a, 7.28 eV along b and 7.25 eV along c. In between, the strongest absorption falls back to 0.02 per μm, at 6.90 eV.", "Up to 12 eV, the mean ε₂, smoothed by 0.1 eV, has peaks of 1.3 at 8.8 eV, 1.8 at 9.5 eV, 1.6 at 11.0 eV and 1.5 at 11.7 eV.", "A weaker band lies below the main absorption, and the onset at 1 per μm may be either's.", "The remaining notes are on the crystal's structure and ground state.", "The magnetic order is undecided, since the lowest states are too close to rank with confidence.", "The gap depends on the order: in r²SCAN+U and on the same k-points, another state, with opposed spins and no net moment, has a gap that is 0.07 eV wider."]}, "run_times": {"this_property": ["HSE06 single point with band energies (18 atoms, 3×3×3 k-mesh, bands at 6 k-points, spin-polarised): 88 s on 16 vCPUs (Intel Xeon).", "r²SCAN+U single point with independent-particle optics (18 atoms, 128 k-points, 163 bands, k·p interpolation between the k-points, spin-polarised): 87 s on 16 vCPUs (Intel Xeon).", "r²SCAN+U single point with independent-particle optics (18 atoms, 128 k-points, 1 k-point for the optics, 52 empty bands, spin-polarised): 64 s on 16 vCPUs (Intel Xeon).", "Together these used 64 vCPU-minutes."]}}